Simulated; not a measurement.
{"formula": "TmFe2Si2", "space_group": "I4/mmm", "property": "electric field gradients and quadrupole couplings", "method": {"name": "r²SCAN", "program": "our DFT code", "known_error": "In our tests on 74 crystals, none a known magnet or with a U, 83 quadrupole couplings lay typically 10% from the measured ones, but small ones can be far off, and in four salts with nearly degenerate d orbitals Fe's Mössbauer splittings were mostly 1.6 to 3 times too large."}, "notes": ["The gradients are for atoms at rest. Vzz is the tensor's principal value of largest size.", "The gradients are those of the magnetic state, whose order, uneven filling of the orbitals or slight distortion can give a site a gradient or an asymmetry that the structure's symmetry forbids. Where it makes a site's atoms differ, the largest is given.", "In our tests on five metals of lanthanides with 4f in the core, each relaxed in both codes, our DFT code's and VASP's gradients at atoms other than the lanthanide and Pt differed by up to a quarter, and small ones and their asymmetries by more.", "The remaining notes are on the crystal's structure and ground state.", "Tm is calculated as trivalent, with its 4f electrons held in the core, so their moment and levels are left out. Its PAW file is pslibrary's, regenerated with an added f projector that was set by agreement with VASP.", "r²SCAN can give a metal moments that are too large, or that the real one lacks, and can choose the wrong order."], "caution": "Some of these results are doubtful; see the notes after them.", "structure": {"cell": {"a": 3.817, "c": 10.414}, "sites": [["Tm", "2a", 0, 0, 0], ["Fe", "4d", 0, 0.5, 0.25], ["Si", "4e", 0, 0, 0.3871]], "relaxed_in": "r²SCAN", "starting_structure": "a calculated one from the Materials Project"}, "values": {"sites": {"Tm": {"Vzz_1e21_V_per_m2": null}, "Fe": {"Vzz_1e21_V_per_m2": -0.76, "asymmetry": 0.0, "Vzz_axis": "along c"}, "Si": {"Vzz_1e21_V_per_m2": 1.17, "asymmetry": 0.0}}}, "ground_state": {"method": "r²SCAN", "program": "our DFT code", "energy_above_hull_meV_per_atom": 0, "magnetic_order_without_4f_moments": "ferromagnetic"}, "notes_on_the_results": {"notes": ["In 10²¹ V/m², Vzz comes out as −2.21 (asymmetry 0.00) at Tm. That isn't given as a value, since the 4f electrons are frozen as a round shell, which leaves out their own gradient.", "By Löwdin's projections, Fe's d orbitals hold 6.78 electrons, and dxy + dx²−y² − (dxz + dyz)/2 − dz² is −0.07, with z along the axis of Vzz. These counts move charge from anions to cations, so they compare only between sites with like neighbours, and to about 0.03 electron. A positive imbalance makes Vzz more positive, but uneven p orbitals, which aren't counted, often outweigh it.", "At Si, a coarser mesh of k-points may change the gradient by up to a quarter, or by 0.04 × 10²¹ V/m² where it is small."]}, "run_times": {"this_property": ["Our DFT code, r²SCAN single point with electric field gradients (5 atoms, 5,400 k-points, spin-polarised): 29 s on 16 vCPUs (AMD EPYC).", "Our DFT code, r²SCAN single point with electric field gradients (5 atoms, 2,700 k-points, spin-polarised): 52 s on 4 vCPUs (AMD EPYC).", "Our DFT code, r²SCAN single point (5 atoms, 1,125 k-points, spin-polarised): 26 s on 4 vCPUs (AMD EPYC).", "Together these used 13 vCPU-minutes."]}}